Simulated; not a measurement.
{"formula": "Cd(CH4N2S)2(SCN)2·2H2O", "space_group": "P-1", "property": "point defect", "of": {"defect": "In on Cd's site"}, "method": {"name": "r²SCAN+rVV10 supercell at one k-point, searched from several starting structures in PBEsol, corrected for its size, and set against HSE06's band edges", "program": "VASP 6.6.1, with our DFT code for the band edges and the permittivity, and pydefect 0.10.1 for the correction"}, "notes": ["Charges from +1 to −1 were calculated, in a supercell of 116 atoms whose images lie 10.3 Å apart. There, at one mean-value k-point, away from Γ, VASP relaxed eleven defect structures with PBEsol, and then, with r²SCAN+rVV10, the best at each charge that the defect held. A relaxation stops, often at its first step in the second functional, once it is predicted to gain under 4 meV more in the first or 8 meV in the second, and that gain is counted. One that runs out of steps may have up to 50 meV left. The size correction (after Kumagai and Oba) uses a static permittivity of 4.7 to 6.5 by axis.", "The remaining notes are on the crystal's structure and ground state.", "The gap in r²SCAN+rVV10 is typically 20 to 30% too narrow, by our tests."], "caution": "Some of these results are doubtful; see the notes after them.", "values": {"host_band_gap_eV": 4.73, "stable_charges": [1, 0, -1], "transition_levels": [{"charges": "+1/0", "above_valence_band_eV": 2.76, "below_conduction_band_eV": 1.97}, {"charges": "0/-1", "above_valence_band_eV": 2.91, "below_conduction_band_eV": 1.82}], "formation_energy_with_fermi_level_at_valence_band_top_eV": {"+1": -1.16, "0": 1.6, "-1": 4.51}, "formation_energy_with_fermi_level_in_mid_gap_eV": 1.2, "growth_for_these_energies": {"chemical_potentials_from_elements_at_0_K_eV": {"In": -2.08, "Cd": -1.57}, "in_equilibrium_with": ["the phases into which the crystal would decompose, in its place", "elemental C", "elemental S", "solid CdS from the Materials Project", "solid C₃H₆N₆", "solid CdIn₂S₄ from the Materials Project"]}, "unpaired_electrons": {"+1": 0, "0": 1, "-1": 0}, "capture_of_a_carrier": {"charge_before": 0, "captures": "hole", "zero_phonon_line_eV": 2.76, "relaxation_energy_eV": 0.94, "mean_phonon_energy_meV": 55, "huang_rhys_factor": 16.9, "classical_barrier_to_nonradiative_capture_eV": 0.89, "emission_peak_if_radiative_eV": 1.83, "emission_width_at_300_K_eV": 0.6}}, "structure": {"cell": {"a": 5.76, "b": 7.15, "c": 8.66, "alpha": 75.14, "beta": 77.95, "gamma": 89.74}, "sites": [["Cd", "1a", 0, 0, 0], ["C", "2i", 0.0767, 0.2039, 0.5646], ["C", "2i", 0.4949, 0.2272, 0.0258], ["O", "2i", 0.3088, 0.5721, 0.6831], ["N", "2i", 0.1527, 0.8458, 0.4002], ["N", "2i", 0.1701, 0.3281, 0.4224], ["N", "2i", 0.3062, 0.1471, 0.0765], ["H", "2i", 0.0651, 0.3797, 0.3423], ["H", "2i", 0.2255, 0.9452, 0.2947], ["H", "2i", 0.2567, 0.7861, 0.4793], ["H", "2i", 0.2858, 0.593, 0.7922], ["H", "2i", 0.3061, 0.4312, 0.6999], ["H", "2i", 0.3475, 0.3639, 0.39], ["S", "2i", 0.2424, 0.6621, 0.0414], ["S", "2i", 0.2591, 0.1133, 0.6981]], "relaxed_in": "r²SCAN+rVV10", "starting_structure": "a measured one from the Crystallography Open Database"}, "ground_state": {"method": "r²SCAN+rVV10", "program": "our DFT code", "energy_above_hull_meV_per_atom": 88, "magnetic_order": "none"}, "notes_on_the_results": {"notes": ["Aligned by the mean electrostatic potential, HSE06's valence-band top lies 0.42 eV below r²SCAN+rVV10's, and its conduction-band bottom 0.37 eV above r²SCAN+rVV10's, whose gap is 3.94 eV with the supercell's settings. Unless it is said below, a deep level stays put while those edges move, so its depth changes by that edge's shift.", "At a charge of +1, it has 2 N at 2.24 Å and 4 S at 2.57 to 2.68 Å, where Cd had 2 N at 2.35 Å and 4 S at 2.65 to 2.77 Å. At a charge of 0, with one unpaired electron and 48% of the atoms' spin on one In, it has 2 N at 2.44 Å and 4 S at 2.76 to 2.85 Å, where Cd had 2 N at 2.35 Å and 4 S at 2.65 to 2.77 Å. At a charge of −1, it has 2 N at 2.74 Å, 4 S at 3.06 Å and 2 H at 3.20 Å, where Cd had 2 N at 2.35 Å, 4 S at 2.65 to 2.77 Å and 2 H at 3.04 Å.", "By these energies the crystal can't form from H₂, N₂ and O₂ at 1000 K and 1 bar (−0.71 eV for H, −1.03 eV for N and −1.10 eV for O), so, of the growths that its competing phases allow, the one that needs the least of those gases is taken, whether or not it is the best. These energies put the crystal 86 meV per atom above its competing phases of other formulas, so it is taken as level with them, which narrows the chemical potentials' range or fixes them.", "At a charge of 0 the defect can capture a hole from the valence-band top, which frees 2.76 eV. The atoms then move, by 3.3 amu^½ Å in mass-weighted distance, and give 0.94 eV to phonons, so the emission peaks at 1.83 eV. Of that relaxation, 0.22 eV is the correction for the cell's size, mostly for the ions' polarisation beyond it. The motion and its forces are only those within the cell. By the forces that set off that motion, the phonons' mean energy is 55 meV, and so the Huang–Rhys factor is 17. That makes the band 0.54 eV wide at half its height in the cold, and 0.60 eV at 300 K. The two states' parabolas cross 0.89 eV up, which is the classical barrier to capture without light. Any error in HSE06's gap passes into these energies. Stiff modes rule the phonons' mean energy, so the Huang–Rhys factor is a lower bound. The hole is taken from its band's edge, though by this method it first traps itself in this crystal, by 0.56 eV, which would lower the zero-phonon line by as much. In our tests in GaN, this method's emission peaks were 0.15 to 0.9 eV too low.", "With the Fermi level less than 1.16 eV above the valence-band top, or less than 0.22 eV below the conduction-band bottom, its energy is below zero, so it would form until it had pushed the Fermi level back. No growth is in equilibrium with so unstable a crystal. Its own atoms' chemical potentials are on average 0.09 eV higher than those that are used, and one element's may be many times that, which would shift the formation energies, but not the levels.", "The charge 0 is stable by only 0.07 eV, which is within this method's error, so it may not be stable at all. Only the nearest neighbours are listed, so longer bonds may be left out. HSE06 often makes so wide a gap too narrow, by a few tenths of an eV or, in the widest, by over 2 eV, so levels may lie further from one edge or both than is given, and one just inside the true gap may be missed. The edges' error also passes into the formation energies of charged states, and of those with a shallow or localised carrier.", "The remaining notes are on the crystal's structure and ground state.", "Its volume ends 5% smaller than in the measured structure from which it began. The calculation leaves out thermal and zero-point expansion."], "on_the_method": {"known_error": "Twenty donors' levels were 0.15 eV from measured ones on average, but the seven deeper than 0.1 eV were 0.4 off and the worst 1.4; formation energies were 0.5 eV off for Schottky and Frenkel pairs, nearly all in halides, and a like calculation of neutral oxygen vacancies was 0.8 eV off."}}, "run_times": {"this_property": ["Our DFT code, r²SCAN single point, 2 runs (29 atoms): 7 s (36 k-points) and 13 s (128 k-points) on 16 vCPUs (AMD EPYC).", "Our DFT code, r²SCAN single point with band energies, 4 runs (29 atoms, 36 k-points): from 8 s (bands at 45 k-points) to 11 s (bands at 71 k-points) on 16 vCPUs (AMD EPYC), summing to 38 s.", "Our DFT code, HSE06 single point with band energies (29 atoms, 18 k-points, bands at 5 k-points): 1.9 min on 16 vCPUs (AMD EPYC).", "Our DFT code, r²SCAN single point with band energies (29 atoms, 60 k-points, bands at 4 k-points): 8 s on 16 vCPUs (AMD EPYC).", "Our DFT code, r²SCAN DFPT Γ-point phonons, permittivity and Born charges with their ground state (29 atoms, 36 k-points, further k-points of its own for the field's response): 68 s on 16 vCPUs (AMD EPYC).", "pydefect, finite-size charge corrections, 12 runs: 2 to 3 s each on 4 vCPUs (AMD EPYC), summing to 30 s.", "Its runs, timed or not, include those on the perfect crystal, and any on an element, but not those behind its hull of competing phases."]}}